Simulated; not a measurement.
{"property": "adsorption energy beyond DFT", "adsorbate": "SiH4", "adsorbate_name": "silane", "adsorbate_formula": "H4Si", "surface": "bare bixbyite Y₂O₃(111)", "series": ["Adsorption of the hydrides of Si, P, S and Cl on bare bixbyite Y₂O₃(111), changing the element", "Adsorption of the chlorosilanes on bare bixbyite Y₂O₃(111), changing the number of Cl", "Adsorption of the methylsilanes on bare bixbyite Y₂O₃(111), changing the number of methyl groups", "Adsorption of the dimethylaminosilanes on bare bixbyite Y₂O₃(111), changing the number of amino groups", "Adsorption of the compounds SiX4 on bare bixbyite Y₂O₃(111), changing the ligands", "Adsorption of the compounds MH4 on bare bixbyite Y₂O₃(111), changing the central atom M", "Adsorption of SiH4 on bare oxides, changing the oxide", "Adsorption of SiH4 on bixbyite Y₂O₃(111), changing how the surface is ended"], "definition": "The energy of the slab with one adsorbate, less those of the relaxed clean slab and the free adsorbate, so that a negative one means binding. It has no zero-point, thermal or spin–orbit term.", "slab": "The slab was cut from the bulk crystal, with 3 trilayers, of which the lowest is held. Its back is bare and relaxed. Its cell has 72 O and 48 Y, and one adsorbate on one side, which is 0.52 per nm².", "structures": "A value beyond DFT is from single points on r²SCAN+rVV10's lattice and structures, and not at its own minimum. The structure with the adsorbate is the lowest found in which it stays whole, from poses that learned potentials proposed. Its Si is bonded to 1 O of the surface; 2 of its H are each bonded to 1 Y of the surface.", "methods": {"RPA": "Exact exchange and the RPA's correlation on PBEsol's orbitals, with PAW, cutoffs of 570 eV for the orbitals and 200 eV for the response, and the DFT code's own corrections for that cutoff and for the mesh. It takes the whole slab, without spin, in a cell 22 Å high, with the Γ point, and the free adsorbate in a box. rSE adds renormalised single excitations.", "the functionals": "Plane-wave PAW DFT, with a dipole correction and Gaussian smearing of 0.01 eV, extrapolated to none. r²SCAN+rVV10 relaxed the slabs at a cutoff of 570 eV with the Γ point. rev-vdW-DF2, RPBE-D3, HSE06-D3 and ωB97M-V are self-consistent single points on those structures, at 510 eV (570 for ωB97M-V). D3 is the dftd3 library's, with zero damping for RPBE and Becke–Johnson damping for HSE06. The free adsorbate is in a box, at Γ. The DFT code's cutoffs are the middle of a smooth edge, and its single points have its search for lower electronic states. The slab's runs have no spin, and that with the adsorbate was tested for a magnetic state."}, "known_errors": {"beyond DFT": "This sort of face and adsorbate is unchecked against measurements. Against 13 measured energies of small molecules on bare TiO₂, RPA+rSE erred by 0.23 eV (29%) on average, nearly all by binding too strongly, which missed our marks; RPA erred by 0.06 eV (8%) on average, which met our marks; r²SCAN+rVV10 erred by 0.14 eV (18%) in the same cases. rSE can overshoot in bonds to a metal with an empty d shell. In 76 adsorptions on covalent faces, mostly weak ones (with a median of 0.4 eV), correcting a cluster to CCSD(T) moved RPA+rSE by 0.03 eV (6%) on average, and the RPA alone lay 0.09 eV (17%) from the result. In tests of convergence alone, a finer mesh or a higher response cutoff moved the RPA by 0.01 eV (1%) on average.", "the functionals": "Against 25 measured energies of small molecules on bare MgO, TiO₂ and ZnO, r²SCAN+rVV10 passed our check. It missed them by 0.12 eV on average (20% of their mean), always binding too strongly, and changes between like cases by 0.08 eV (23%). The other methods' errors in the energies were 9% in rev-vdW-DF2, 17% in RPBE-D3, 24% in HSE06-D3 and 19% in ωB97M-V. None of those adsorbates had Si, so this case counts as unchecked. In 76 adsorptions of molecules on silicon and, less often, its oxide and nitride, mostly weak ones, the mean differences from our values corrected to CCSD(T) were 8% (0.05 eV) for r²SCAN+rVV10, 10% for rev-vdW-DF2, 12% for ωB97M-V, 15% for RPBE-D3 and 17% for HSE06-D3. In 70 random cases, two searches that were at least as thorough as this one differed by over 0.05 eV in five (by up to 1.2 eV, or about 50%), and in a sixth only one of them found a minimum with the molecule whole. So a lower structure is missed in a few per cent or more. In 25 cases, 1.3 to 2 times the area moved the energy by 0.02 eV on average (1%), and 0.19 at most. In 27 cases on nine crystalline faces, a slab half as thick again moved it by 0.01 eV on average (1%) and 0.08 at most, but on rutile TiO₂(110) the thickness moved it by up to 0.3 eV (12%)."}, "adsorption_energy_eV": {"RPA+rSE": -0.69, "RPA": -0.6, "r²SCAN+rVV10": -0.82, "rev-vdW-DF2": -0.61, "RPBE-D3": -0.49, "HSE06-D3": -0.98, "ωB97M-V": -0.81}, "agreement": "All the methods agree on the sign.", "parts_of_RPA+rSE_eV": {"without_correlation": -0.08, "RPA_correlation": -0.52, "single_excitations": -0.09}, "structure": {"about": "In Å, from the slab's nearest atom, with z along the outward normal.", "cell_ang": [[14.966, 0.0, 0.0], [-7.483, 12.961, 0.0], [0.0, 0.0, 25.0]], "adsorbate": ["Si 0.14 0.56 1.71", "H 1.60 1.06 1.34", "H -1.18 1.38 1.49", "H 0.31 1.32 3.02", "H 0.04 -0.81 2.28"], "nearest_atoms_of_the_slab": ["O 0.00 0.00 0.00", "Y 1.76 1.14 -0.96", "Y -1.79 1.22 -0.73", "O 0.07 2.64 -1.11", "O -3.57 0.01 -0.21", "Y 0.41 -2.13 -0.77", "O 3.71 2.14 -1.13", "O -1.56 -2.84 -0.06", "O 2.34 -0.92 -1.50", "O 2.04 -3.12 0.27", "O -3.36 2.64 -1.36"]}, "run_times": ["the RPA on PBEsol's orbitals, in the DFT code, 2 runs (120 to 125 atoms): 113 to 117 s each on one H200.", "the RPA on PBEsol's orbitals, for the free adsorbate, in the DFT code (5 atoms): 13 s on one H200."]}